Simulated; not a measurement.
{"material": "amorphous Zr₀.₆Tm₀.₄O₁.₅₄N₀.₁₇ on Si", "family": "amorphous insulators on silicon, germanium and other cubic channels", "design": {"channel": "Si", "host": "Zr", "guest": "Tm", "share": 0.4, "nitrogen": 0.1}, "what": "one periodic stack of amorphous Zr₀.₆Tm₀.₄O₁.₅₄N₀.₁₇ and Si(001), with two interfaces", "formula": "Tm16Zr24N8O76Si88", "method": "A stack is periodic, with two abrupt interfaces on Si(001), and has no native oxide, interlayer, hydrogen or fixed charge. The insulator has just enough extra anions to take the electrons of the faces' cut bonds. The insulator was melted and quenched between the faces by the learned potential PET-MAD, with every mass set to 25 u, under restraints that keep the channel whole, its back bonds free of anions, the anions apart and the film unpolarised. Then r²SCAN relaxed it for up to about eight steps at one k-point, with the channel's inner planes held, and lined up the two sides by the potentials at their atoms. The insulator's edges are medians over 6 cells of the glass alone, which PET-MAD quenched and r²SCAN relaxed. They are from PBE0 with 1/ε∞ of exact exchange, in one snapshot of PET-MAD's zero-point and 300 K vibrations. The channel's edges are HSE06's at r²SCAN's lattice, with the valence edge raised as spin–orbit coupling raises r²SCAN's. The code is our DFT code, but for the channel's lattice and spin–orbit shift and the glass's ε∞, which are VASP's.", "check_against_measurements": {"summary": "This method failed its check, against internal photoemission from one group on 12 channels and photoemission from seven groups on silicon. Between channels, a change in the insulator's conduction edge over the channel's valence edge was 0.68 eV off (root mean square), where 0.5 was allowed and predicting no change gives 0.70. A change of insulator was 0.69 eV off for electrons, against 0.64, and 0.87 for holes, against 0.92. Without silica, both were about twice as far off as predicting no change. Against internal photoemission, the conduction edges of insulators other than silica lay 0.5 eV too low on silicon, on average, and 0.5 eV too high on germanium. Barriers for holes were 0.7 eV too high on average, and Al₂O₃'s and HfO₂'s on silicon 0.9 to 2.3 eV too high. Nine of the alloy channels weren't compared, SiGe among them. The channel's gap, which the barrier for electrons subtracts, is unchecked, as are the density, the permittivity and the bonds.", "properties": {}}, "known_limit": "Where our DFT code holds a lanthanide's 4f shell in the core, it uses pslibrary's PAW files with an added f projector. That projector was set by agreement with VASP, so a repeat in VASP isn't wholly independent.", "caveats": ["The potential feels no long-range field, and it sets where the ions near the interface end up, and so the interface's dipole. Melting eight pairs again in r²SCAN moved their mean barriers by up to 0.7 eV, and the standard errors leave that out.", "A stack has a gap if r²SCAN gives it over 0.3 eV at its one k-point. The others are averaged in, and the mean is unsound if they are the majority.", "The learned potential treated Tm as Lu. DFT has Tm with its 4f shell in the core, so the edges leave out any 4f levels.", "By our own rule, a cell is partly crystallised if its cations' strongest Bragg peak is over half a perfect crystal's. Glassy ones have 0.15 to 0.4 of it, and some lie between.", "The hybrid's gaps of these glasses can miss those of real films by about 2 eV either way. Silica's is 9.9 eV against a measured 8.9 (Afanas'ev and Stesmans, 2000)."], "why_null": "On silicon, melts by this potential put the conduction edges of Al₂O₃, AlN and ZrO₂ 0.9 to 1.7 eV below those from internal photoemission, so such melts' barriers are left null where the cations are mostly Al or mostly Zr.", "against_photoemission": "This very pair wasn't compared. In the check's ZrO₂ on Si, the insulator's conduction edge over the channel's valence edge is 0.57 eV below the median of 3 series of measurements (whose values span 1.0 eV), and the barrier for holes is 0.30 eV above the median of 3 series of measurements (whose values span 0.6 eV). Nitrogen moves the valence edge, and this design may miss by another amount.", "this_stack": {"electron_barrier_ev": null, "hole_barrier_ev": null, "r2scan_gap_at_one_k_point_ev": 1.261}, "mean_of_all_stacks": {"electron_barrier_ev": null, "hole_barrier_ev": null, "percent_with_a_gap": 100.0}, "partly_crystallised": false, "strongest_bragg_peak_of_the_cations": 0.389, "mean_atom_of_the_channel_faces": {"bonds_to_insulator_anions": 1.938, "bonds_to_insulator_cations": 0.0, "bonds_along_the_face": 0.125, "share_with_under_four_bonds": 0.0}, "largest_force_left_ev_angstrom": 0.117, "quench_ps": 13.8, "structure_from_learned_potential": {"lattice_angstrom": [[10.88, 0.0, 0.0], [0.0, 10.88, 0.0], [0.0, 0.0, 29.504]], "sites_fractional": [["Si", 0.9946, 0.0802, 0.4719], ["Si", 0.2387, 0.2349, 0.4575], ["Si", 0.0398, 0.5346, 0.4662], ["Si", 0.1985, 0.7089, 0.4594], ["Si", 0.5234, 0.0358, 0.4632], ["Si", 0.7165, 0.2632, 0.4659], ["Si", 0.5092, 0.5469, 0.4673], ["Si", 0.7366, 0.7377, 0.4663], ["Si", 0.1293, 0.3857, 0.4165], ["Si", 0.3765, 0.1225, 0.4127], ["Si", 0.1152, 0.8687, 0.4182], ["Si", 0.3699, 0.6367, 0.4162], ["Si", 0.6066, 0.3921, 0.4185], ["Si", 0.8632, 0.1525, 0.4168], ["Si", 0.6326, 0.8843, 0.4197], ["Si", 0.8757, 0.6221, 0.4206], ["Si", 0.0013, 0.2599, 0.3697], ["Si", 0.2464, 0.9941, 0.3702], ["Si", 0.9919, 0.7476, 0.3701], ["Si", 0.2555, 0.504, 0.3691], ["Si", 0.4984, 0.2557, 0.3692], ["Si", 0.7548, 0.0058, 0.3709], ["Si", 0.5021, 0.7604, 0.3711], ["Si", 0.7496, 0.4994, 0.3717], ["Si", 0.125, 0.125, 0.3227], ["Si", 0.375, 0.375, 0.3227], ["Si", 0.125, 0.625, 0.3227], ["Si", 0.375, 0.875, 0.3227], ["Si", 0.625, 0.125, 0.3227], ["Si", 0.875, 0.375, 0.3227], ["Si", 0.625, 0.625, 0.3227], ["Si", 0.875, 0.875, 0.3227], ["Si", 0.0, 0.0, 0.2766], ["Si", 0.25, 0.25, 0.2766], ["Si", 0.0, 0.5, 0.2766], ["Si", 0.25, 0.75, 0.2766], ["Si", 0.5, 0.0, 0.2766], ["Si", 0.75, 0.25, 0.2766], ["Si", 0.5, 0.5, 0.2766], ["Si", 0.75, 0.75, 0.2766], ["Si", 0.125, 0.375, 0.2305], ["Si", 0.375, 0.125, 0.2305], ["Si", 0.125, 0.875, 0.2305], ["Si", 0.375, 0.625, 0.2305], ["Si", 0.625, 0.375, 0.2305], ["Si", 0.875, 0.125, 0.2305], ["Si", 0.625, 0.875, 0.2305], ["Si", 0.875, 0.625, 0.2305], ["Si", 0.0, 0.25, 0.1844], ["Si", 0.25, 0.0, 0.1844], ["Si", 0.0, 0.75, 0.1844], ["Si", 0.25, 0.5, 0.1844], ["Si", 0.5, 0.25, 0.1844], ["Si", 0.75, 0.0, 0.1844], ["Si", 0.5, 0.75, 0.1844], ["Si", 0.75, 0.5, 0.1844], ["Si", 0.125, 0.125, 0.1383], ["Si", 0.375, 0.375, 0.1383], ["Si", 0.125, 0.625, 0.1383], ["Si", 0.375, 0.875, 0.1383], ["Si", 0.625, 0.125, 0.1383], ["Si", 0.875, 0.375, 0.1383], ["Si", 0.625, 0.625, 0.1383], ["Si", 0.875, 0.875, 0.1383], ["Si", 0.0025, 0.992, 0.0907], ["Si", 0.2553, 0.2478, 0.0911], ["Si", 0.9962, 0.5011, 0.0912], ["Si", 0.2503, 0.7499, 0.0897], ["Si", 0.4947, 0.002, 0.0915], ["Si", 0.7522, 0.2515, 0.0944], ["Si", 0.494, 0.5019, 0.0933], ["Si", 0.7563, 0.75, 0.0909], ["Si", 0.1242, 0.3727, 0.0482], ["Si", 0.378, 0.1266, 0.0404], ["Si", 0.1205, 0.8621, 0.0399], ["Si", 0.3752, 0.6214, 0.0432], ["Si", 0.622, 0.3754, 0.0516], ["Si", 0.8738, 0.1244, 0.0495], ["Si", 0.6273, 0.8794, 0.0488], ["Si", 0.8785, 0.6253, 0.0404], ["Si", 0.0115, 0.2309, 0.0034], ["Si", 0.218, 0.0215, 0.9986], ["Si", 0.0293, 0.7043, 0.9869], ["Si", 0.2335, 0.5025, 0.9993], ["Si", 0.5396, 0.2374, 0.9992], ["Si", 0.7341, 0.0237, 0.0031], ["Si", 0.5254, 0.7354, 0.0034], ["Si", 0.7199, 0.5151, 0.0039], ["O", 0.7169, 0.1816, 0.7865], ["Zr", 0.7436, 0.2613, 0.9216], ["O", 0.2157, 0.5267, 0.5901], ["O", 0.2305, 0.2575, 0.77], ["Tm", 0.1029, 0.6997, 0.8796], ["Zr", 0.578, 0.6131, 0.7377], ["O", 0.7945, 0.2813, 0.5979], ["N", 0.7831, 0.5892, 0.5861], ["O", 0.048, 0.2625, 0.5889], ["O", 0.1232, 0.1579, 0.4828], ["O", 0.0603, 0.9324, 0.8733], ["Zr", 0.8306, 0.7583, 0.707], ["O", 0.1746, 0.067, 0.6823], ["Tm", 0.3473, 0.1329, 0.6458], ["Tm", 0.6345, 0.7921, 0.8283], ["O", 0.294, 0.0641, 0.5769], ["O", 0.4661, 0.2281, 0.6958], ["O", 0.6168, 0.9389, 0.8885], ["O", 0.7653, 0.0011, 0.5957], ["N", 0.1254, 0.5843, 0.9679], ["Zr", 0.6322, 0.356, 0.8149], ["O", 0.9589, 0.2989, 0.9565], ["O", 0.6217, 0.6253, 0.9815], ["O", 0.2743, 0.4009, 0.9584], ["O", 0.0507, 0.9413, 0.4634], ["Zr", 0.0316, 0.9548, 0.6586], ["O", 0.0083, 0.0916, 0.7776], ["Zr", 0.2023, 0.0602, 0.884], ["Tm", 0.1418, 0.3806, 0.8162], ["Tm", 0.3332, 0.6519, 0.5545], ["Tm", 0.4433, 0.1713, 0.5458], ["O", 0.8038, 0.7942, 0.5097], ["O", 0.2507, 0.7032, 0.8312], ["O", 0.3739, 0.0141, 0.7475], ["O", 0.5729, 0.4412, 0.6242], ["O", 0.7262, 0.5804, 0.692], ["O", 0.7583, 0.4116, 0.8684], ["Zr", 0.9024, 0.1218, 0.5836], ["Zr", 0.6088, 0.9519, 0.6328], ["Tm", 0.3738, 0.4516, 0.6368], ["N", 0.6542, 0.1437, 0.9765], ["O", 0.912, 0.9244, 0.7213], ["O", 0.3465, 0.9024, 0.8713], ["Zr", 0.1827, 0.082, 0.7544], ["Zr", 0.3339, 0.8784, 0.7996], ["Tm", 0.0818, 0.6223, 0.6452], ["N", 0.1699, 0.8729, 0.7674], ["O", 0.5087, 0.4867, 0.7868], ["O", 0.5089, 0.4313, 0.8701], ["O", 0.8284, 0.1164, 0.895], ["O", 0.9975, 0.4741, 0.7807], ["N", 0.9809, 0.4511, 0.6556], ["O", 0.6106, 0.1577, 0.4848], ["O", 0.427, 0.9492, 0.6554], ["Zr", 0.5367, 0.1014, 0.7459], ["Zr", 0.8518, 0.4325, 0.5625], ["O", 0.3391, 0.2938, 0.5947], ["O", 0.6191, 0.2195, 0.8728], ["Zr", 0.0932, 0.4054, 0.9236], ["O", 0.2492, 0.8036, 0.5999], ["O", 0.7354, 0.8123, 0.6545], ["O", 0.4546, 0.4925, 0.7033], ["O", 0.9674, 0.7814, 0.6437], ["Zr", 0.695, 0.068, 0.8418], ["Zr", 0.879, 0.5487, 0.8297], ["O", 0.4706, 0.8166, 0.9625], ["Tm", 0.1415, 0.659, 0.7589], ["Zr", 0.6318, 0.624, 0.6278], ["Zr", 0.068, 0.2922, 0.661], ["Tm", 0.9842, 0.9049, 0.7974], ["O", 0.811, 0.9377, 0.9696], ["O", 0.2468, 0.3368, 0.6802], ["O", 0.1633, 0.2517, 0.8868], ["O", 0.0165, 0.4757, 0.5191], ["O", 0.7184, 0.7358, 0.7636], ["O", 0.7473, 0.4409, 0.9568], ["Zr", 0.3936, 0.578, 0.8329], ["Zr", 0.1919, 0.931, 0.556], ["O", 0.2296, 0.7744, 0.51], ["O", 0.5394, 0.1287, 0.609], ["O", 0.6022, 0.7999, 0.5911], ["O", 0.4649, 0.7292, 0.7855], ["O", 0.1125, 0.1269, 0.9854], ["O", 0.9144, 0.0937, 0.5171], ["Tm", 0.184, 0.3584, 0.5524], ["O", 0.5265, 0.7277, 0.6888], ["O", 0.5121, 0.6755, 0.8717], ["O", 0.8103, 0.9204, 0.8349], ["O", 0.4327, 0.6361, 0.6154], ["O", 0.4873, 0.255, 0.784], ["O", 0.663, 0.0609, 0.6956], ["O", 0.512, 0.3267, 0.955], ["O", 0.4333, 0.5271, 0.5142], ["Tm", 0.8131, 0.8035, 0.5801], ["O", 0.6241, 0.6405, 0.4792], ["O", 0.985, 0.7621, 0.938], ["O", 0.2589, 0.9738, 0.9486], ["O", 0.2739, 0.4569, 0.8698], ["O", 0.9377, 0.1181, 0.6574], ["O", 0.383, 0.1376, 0.9049], ["Tm", 0.8502, 0.1408, 0.7269], ["O", 0.7504, 0.4737, 0.7813], ["Zr", 0.3616, 0.7687, 0.659], ["Zr", 0.3825, 0.3237, 0.9052], ["Tm", 0.8781, 0.913, 0.9057], ["O", 0.7713, 0.3466, 0.5072], ["O", 0.4471, 0.0018, 0.5083], ["Tm", 0.6426, 0.5575, 0.9048], ["O", 0.9896, 0.7091, 0.8208], ["O", 0.312, 0.2816, 0.5028], ["O", 0.9885, 0.2848, 0.7224], ["O", 0.568, 0.9778, 0.8009], ["O", 0.2492, 0.057, 0.8213], ["O", 0.7624, 0.6681, 0.8659], ["O", 0.9685, 0.6388, 0.719], ["Tm", 0.6434, 0.273, 0.6478], ["Zr", 0.3726, 0.363, 0.7418], ["N", 0.2267, 0.6787, 0.6907], ["Zr", 0.4547, 0.9561, 0.9187], ["Zr", 0.8848, 0.4485, 0.7178], ["O", 0.7566, 0.3118, 0.7043], ["N", 0.036, 0.9718, 0.5893], ["O", 0.2647, 0.4985, 0.7781], ["N", 0.0218, 0.5019, 0.8744]]}, "structure_after_r2scan": {"lattice_angstrom": [[10.88, 0.0, 0.0], [0.0, 10.88, 0.0], [0.0, 0.0, 29.504]], "sites_fractional": [["Si", 0.9963, 0.0731, 0.4694], ["Si", 0.2434, 0.2279, 0.4552], ["Si", 0.044, 0.5278, 0.466], ["Si", 0.1993, 0.7027, 0.4589], ["Si", 0.5244, 0.0292, 0.4602], ["Si", 0.7191, 0.2567, 0.4646], ["Si", 0.5109, 0.5406, 0.4647], ["Si", 0.7385, 0.7313, 0.4648], ["Si", 0.1329, 0.3813, 0.416], ["Si", 0.3796, 0.1183, 0.4103], ["Si", 0.1173, 0.8617, 0.4165], ["Si", 0.3709, 0.6346, 0.4156], ["Si", 0.6095, 0.3873, 0.4178], ["Si", 0.8636, 0.1484, 0.4155], ["Si", 0.635, 0.8791, 0.4187], ["Si", 0.8783, 0.617, 0.4202], ["Si", 0.002, 0.2582, 0.3693], ["Si", 0.2451, 0.9918, 0.3694], ["Si", 0.9916, 0.7444, 0.3692], ["Si", 0.255, 0.5032, 0.3684], ["Si", 0.4997, 0.2547, 0.3682], ["Si", 0.7541, 0.0037, 0.3701], ["Si", 0.5022, 0.7588, 0.3704], ["Si", 0.75, 0.498, 0.371], ["Si", 0.125, 0.125, 0.3227], ["Si", 0.375, 0.375, 0.3227], ["Si", 0.125, 0.625, 0.3227], ["Si", 0.375, 0.875, 0.3227], ["Si", 0.625, 0.125, 0.3227], ["Si", 0.875, 0.375, 0.3227], ["Si", 0.625, 0.625, 0.3227], ["Si", 0.875, 0.875, 0.3227], ["Si", 0.0, 0.0, 0.2766], ["Si", 0.25, 0.25, 0.2766], ["Si", 0.0, 0.5, 0.2766], ["Si", 0.25, 0.75, 0.2766], ["Si", 0.5, 0.0, 0.2766], ["Si", 0.75, 0.25, 0.2766], ["Si", 0.5, 0.5, 0.2766], ["Si", 0.75, 0.75, 0.2766], ["Si", 0.125, 0.375, 0.2305], ["Si", 0.375, 0.125, 0.2305], ["Si", 0.125, 0.875, 0.2305], ["Si", 0.375, 0.625, 0.2305], ["Si", 0.625, 0.375, 0.2305], ["Si", 0.875, 0.125, 0.2305], ["Si", 0.625, 0.875, 0.2305], ["Si", 0.875, 0.625, 0.2305], ["Si", 0.0, 0.25, 0.1844], ["Si", 0.25, 0.0, 0.1844], ["Si", 0.0, 0.75, 0.1844], ["Si", 0.25, 0.5, 0.1844], ["Si", 0.5, 0.25, 0.1844], ["Si", 0.75, 0.0, 0.1844], ["Si", 0.5, 0.75, 0.1844], ["Si", 0.75, 0.5, 0.1844], ["Si", 0.125, 0.125, 0.1383], ["Si", 0.375, 0.375, 0.1383], ["Si", 0.125, 0.625, 0.1383], ["Si", 0.375, 0.875, 0.1383], ["Si", 0.625, 0.125, 0.1383], ["Si", 0.875, 0.375, 0.1383], ["Si", 0.625, 0.625, 0.1383], ["Si", 0.875, 0.875, 0.1383], ["Si", 0.0057, 0.9889, 0.0908], ["Si", 0.2572, 0.2452, 0.0906], ["Si", 0.9994, 0.4978, 0.0908], ["Si", 0.2533, 0.7463, 0.0893], ["Si", 0.4979, 0.9983, 0.0911], ["Si", 0.7551, 0.2486, 0.0946], ["Si", 0.4971, 0.4985, 0.0932], ["Si", 0.7589, 0.7475, 0.0907], ["Si", 0.1263, 0.3687, 0.0467], ["Si", 0.3818, 0.1233, 0.0397], ["Si", 0.1235, 0.8575, 0.0391], ["Si", 0.3784, 0.6157, 0.0422], ["Si", 0.6249, 0.3704, 0.0515], ["Si", 0.8761, 0.1203, 0.0495], ["Si", 0.63, 0.8749, 0.0477], ["Si", 0.8822, 0.6214, 0.0398], ["Si", 0.0148, 0.2227, 0.0025], ["Si", 0.2234, 0.0158, 0.9982], ["Si", 0.035, 0.6972, 0.9861], ["Si", 0.2376, 0.4962, 0.9972], ["Si", 0.5461, 0.2316, 0.9985], ["Si", 0.7392, 0.0181, 0.0024], ["Si", 0.5302, 0.7275, 0.0025], ["Si", 0.7253, 0.5074, 0.004], ["O", 0.7306, 0.1666, 0.786], ["Zr", 0.7581, 0.2505, 0.9219], ["O", 0.2243, 0.5154, 0.5887], ["O", 0.2458, 0.241, 0.7679], ["Tm", 0.1149, 0.6865, 0.8803], ["Zr", 0.587, 0.6001, 0.7366], ["O", 0.8041, 0.2685, 0.5973], ["N", 0.7941, 0.5794, 0.585], ["O", 0.0592, 0.2479, 0.5883], ["O", 0.1265, 0.1492, 0.4779], ["O", 0.0693, 0.9201, 0.8719], ["Zr", 0.8412, 0.7417, 0.7057], ["O", 0.1866, 0.0498, 0.681], ["Tm", 0.3579, 0.1216, 0.6446], ["Tm", 0.6462, 0.7796, 0.8272], ["O", 0.3028, 0.0541, 0.5761], ["O", 0.4789, 0.2134, 0.6949], ["O", 0.626, 0.9271, 0.8879], ["O", 0.7757, 0.9892, 0.5952], ["N", 0.1325, 0.5806, 0.9662], ["Zr", 0.6459, 0.3409, 0.8145], ["O", 0.9594, 0.2839, 0.9542], ["O", 0.6277, 0.6173, 0.9809], ["O", 0.2792, 0.3949, 0.9561], ["O", 0.0476, 0.9333, 0.4598], ["Zr", 0.0408, 0.9403, 0.6582], ["O", 0.0227, 0.0757, 0.7749], ["Zr", 0.21, 0.048, 0.8832], ["Tm", 0.1536, 0.363, 0.8139], ["Tm", 0.34, 0.6431, 0.5533], ["Tm", 0.4526, 0.1593, 0.5445], ["O", 0.8066, 0.7856, 0.5084], ["O", 0.2635, 0.6877, 0.831], ["O", 0.3874, 0.9959, 0.7468], ["O", 0.583, 0.4302, 0.6229], ["O", 0.7371, 0.5662, 0.691], ["O", 0.7709, 0.4, 0.8683], ["Zr", 0.9124, 0.1101, 0.5828], ["Zr", 0.62, 0.9399, 0.6322], ["Tm", 0.3832, 0.4418, 0.6358], ["N", 0.659, 0.1373, 0.9749], ["O", 0.9237, 0.9074, 0.7202], ["O", 0.3562, 0.892, 0.8718], ["Zr", 0.1978, 0.0636, 0.7533], ["Zr", 0.3444, 0.8623, 0.8005], ["Tm", 0.0895, 0.6078, 0.6446], ["N", 0.1833, 0.8575, 0.767], ["O", 0.5233, 0.4705, 0.7852], ["O", 0.5217, 0.4193, 0.8688], ["O", 0.8393, 0.1046, 0.8943], ["O", 0.0123, 0.4646, 0.7797], ["N", 0.9889, 0.4336, 0.654], ["O", 0.6128, 0.1497, 0.4822], ["O", 0.4381, 0.9372, 0.6541], ["Zr", 0.549, 0.0845, 0.7453], ["Zr", 0.8596, 0.4207, 0.5622], ["O", 0.3524, 0.284, 0.5925], ["O", 0.6326, 0.2089, 0.8719], ["Zr", 0.0982, 0.3883, 0.9227], ["O", 0.259, 0.7936, 0.5993], ["O", 0.7451, 0.7952, 0.6533], ["O", 0.4661, 0.477, 0.702], ["O", 0.9761, 0.7676, 0.6421], ["Zr", 0.7055, 0.0562, 0.8419], ["Zr", 0.8911, 0.5363, 0.8295], ["O", 0.4772, 0.8043, 0.96], ["Tm", 0.1532, 0.6414, 0.7583], ["Zr", 0.6423, 0.6134, 0.6267], ["Zr", 0.0776, 0.276, 0.661], ["Tm", 0.9961, 0.8911, 0.7981], ["O", 0.8184, 0.9334, 0.9691], ["O", 0.2581, 0.319, 0.6775], ["O", 0.1623, 0.2373, 0.8842], ["O", 0.0217, 0.4654, 0.5181], ["O", 0.7301, 0.7195, 0.7626], ["O", 0.7554, 0.4328, 0.957], ["Zr", 0.4067, 0.5613, 0.8314], ["Zr", 0.2004, 0.9204, 0.5557], ["O", 0.2323, 0.7673, 0.5093], ["O", 0.5498, 0.1162, 0.6078], ["O", 0.6132, 0.7896, 0.5901], ["O", 0.476, 0.7139, 0.7836], ["O", 0.1171, 0.1205, 0.9842], ["O", 0.922, 0.0863, 0.516], ["Tm", 0.1943, 0.3457, 0.5519], ["O", 0.5365, 0.7129, 0.6873], ["O", 0.5244, 0.6614, 0.8695], ["O", 0.8199, 0.9081, 0.8334], ["O", 0.4421, 0.6262, 0.6137], ["O", 0.5022, 0.2397, 0.7828], ["O", 0.6753, 0.0446, 0.6951], ["O", 0.5179, 0.322, 0.9545], ["O", 0.435, 0.5169, 0.5114], ["Tm", 0.8263, 0.794, 0.5792], ["O", 0.6248, 0.6351, 0.4771], ["O", 0.9906, 0.7533, 0.937], ["O", 0.2665, 0.9679, 0.9481], ["O", 0.2874, 0.4381, 0.8662], ["O", 0.9493, 0.1049, 0.657], ["O", 0.3906, 0.1299, 0.9029], ["Tm", 0.8623, 0.1248, 0.7267], ["O", 0.767, 0.4556, 0.7811], ["Zr", 0.3711, 0.7574, 0.6584], ["Zr", 0.3936, 0.3144, 0.9044], ["Tm", 0.8838, 0.9006, 0.9054], ["O", 0.7753, 0.3364, 0.5066], ["O", 0.4476, 0.9921, 0.505], ["Tm", 0.6537, 0.5457, 0.9042], ["O", 0.0032, 0.6953, 0.8199], ["O", 0.3175, 0.2678, 0.5013], ["O", 0.0, 0.2726, 0.7226], ["O", 0.5808, 0.9639, 0.8001], ["O", 0.2597, 0.0422, 0.8205], ["O", 0.775, 0.6565, 0.8652], ["O", 0.982, 0.6238, 0.7162], ["Tm", 0.6531, 0.2613, 0.6472], ["Zr", 0.3879, 0.3468, 0.741], ["N", 0.2382, 0.6622, 0.6888], ["Zr", 0.4644, 0.949, 0.9189], ["Zr", 0.8958, 0.4332, 0.7174], ["O", 0.7697, 0.2963, 0.7031], ["N", 0.0428, 0.9576, 0.5884], ["O", 0.278, 0.4829, 0.7765], ["N", 0.0346, 0.4884, 0.8734]]}, "definitions": "The barrier for holes is the channel's valence edge less the insulator's, and that for electrons is the insulator's conduction edge less the channel's. By our own rule, the glass's valence edge passes over one filled level for every 20 anions, which in oxides usually puts it 0.2 to 0.7 eV under the highest, and with nitrogen can put it further. Its conduction edge passes over up to as many empty levels that are spread over fewer than ten atoms.", "run_times": ["r²SCAN and HSE06 on the channel's crystal in our DFT code (8 atoms): 26 s on 16 vCPUs (Intel Xeon).", "melt, quench and vibrations of the glass with PET-MAD, 6 runs (95 atoms): 1,301 to 2,140 s each on 4 vCPUs (AMD EPYC, Intel Xeon).", "r²SCAN relaxation of the glass in our DFT code, 6 runs (95 atoms): 173 to 397 s each on 16 vCPUs (AMD EPYC, Intel Xeon).", "levels of the glass in our DFT code, once with HSE06 and twice with dielectric-dependent PBE0, 6 runs (95 atoms): 188 to 353 s each on 16 vCPUs (AMD EPYC, Intel Xeon).", "melt and quench of the insulator on the channel with PET-MAD, 10 runs (212 atoms): 607 to 1,398 s each on 16 vCPUs (AMD EPYC, Intel Xeon).", "r²SCAN relaxation of the stack in our DFT code, 10 runs (212 atoms): 144 to 315 s each on 16 vCPUs (AMD EPYC, Intel Xeon)."]}